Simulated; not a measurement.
{"formula": "La2Os2Ge2C", "space_group": "C2/m", "property": "plasma frequency and Fermi velocity", "method": {"name": "r²SCAN", "program": "The DFT code and BoltzTraP2 26.3.1", "known_error": "In our tests on 28 metals, its plasma frequencies missed the measured ones by 13% in the median and were mostly too high, most of all in the magnets Fe and FeSn, at 1.7 and 2.6 times the measured."}, "notes": ["BoltzTraP2 interpolated the bands from 418 irreducible k-points. The sums over the Fermi surface are at 300 K, without spin–orbit coupling. The plasma frequency is Drude's, unscreened. All electrons are taken to have one mean free path λ, which isn't calculated. Correlations that make electrons heavier are left out."], "values": {"plasma_frequency_eV": 2.48, "rms_fermi_velocity_1e5_m_per_s": 3.05, "resistivity_times_mean_free_path_1e-16_ohm_m2": 27.1, "lowest_plasma_frequency_eV": 1.98, "highest_plasma_frequency_eV": 3.01, "resistivity_times_mean_free_path_along_best_axis_1e-16_ohm_m2": 19.5, "resistivity_times_mean_free_path_along_worst_axis_1e-16_ohm_m2": 39.4}, "structure": {"cell": {"a": 11.415, "b": 4.222, "c": 7.243, "beta": 127.49}, "sites": [["La", "4i", 0.4406, 0, 0.7007], ["Os", "4i", 0.1925, 0, 0.0844], ["Ge", "4i", 0.1736, 0, 0.7236], ["C", "2a", 0, 0, 0]], "relaxed_in": "r²SCAN", "starting_structure": "a calculated one from the Alexandria database"}, "ground_state": {"method": "r²SCAN", "program": "dft", "energy_above_hull_meV_per_atom": 0, "magnetic_order": "none"}, "notes_on_the_results": {"notes": ["The plasma frequency is 3.01 eV along b, 2.33 at 4° from the normal to the bc plane and 1.98 at 4° from c, with a root mean square of 2.48. On their own k-mesh, these sums have 0.50 states per eV and atom at the Fermi level.", "The resistivity times λ is 19.5 × 10⁻¹⁶ Ω m² along b, 29.3 at 11° from the normal to the bc plane and 39.4 at 11° from c, with a harmonic mean of 27.1."]}, "run_times": {"this_property": ["r²SCAN single point with band energies, 3 runs (7 atoms, 360 k-points): from 11 s (bands at 164 k-points) to 18 s (bands at 320 k-points) on 16 vCPUs (Intel Xeon), summing to 42 s.", "BoltzTraP2, band interpolation and Boltzmann transport, 2 runs (7 atoms, 4 bands): 2 s (164 irreducible k-points) and 2 s (418 irreducible k-points) on 4 vCPUs (AMD EPYC).", "Together these used 11 vCPU-minutes."]}}